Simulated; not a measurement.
{"formula": "CsH2PO4", "space_group": "P2_1/m", "property": "a first look at the mean thermal expansion and, from orthorhombic up, each axis's", "method": {"name": "quasi-harmonic phonons in a learned potential, starting from the crystal as relaxed in r²SCAN", "program": "the learned potential PET-MAD", "settings": {"potential": "PET-MAD"}, "in_general": "The potential, not DFT, relaxes the crystal, whose phonons are calculated with it pulled and pushed. Grüneisen's relation gives the expansion, at the volume of 0 K. A potential's phonons can change erratically with strain. Which axis expands most is often wrong. The potential gives the forces and stresses. Our own scripts relax the crystal and take its compliance and force constants by finite differences, phonopy interpolates those, and the scripts sum over the modes.", "caveats": ["In the real crystal, the H of each of the shortest hydrogen bonds lies in one of two places at random. Here it lies midway between them."]}, "caution": "Some of these results are doubtful; see the notes after them.", "structure": {"cell": {"a": 4.916, "b": 6.296, "c": 7.907, "beta": 108.39}, "sites": [["Cs", "2e", 0.4717, 0.25, 0.7341], ["H", "2a", 0, 0, 0], ["H", "2e", 0.676, 0.25, 0.3502], ["P", "2e", 0.028, 0.25, 0.2325], ["O", "2e", 0.3477, 0.25, 0.3191], ["O", "2e", 0.8908, 0.25, 0.3885], ["O", "4f", 0.0851, 0.5486, 0.8792]], "relaxed_in": "r²SCAN", "starting_structure": "a calculated one from the Materials Project"}, "values": {"mean_linear_thermal_expansion_at_300_K_by_a_learned_potential_in_10⁻⁶/K": null, "mean_linear_thermal_expansion_from_300_to_1000_K_by_a_learned_potential_in_10⁻⁶/K": null, "mean_Grüneisen_parameter_at_300_K_by_a_learned_potential": null, "thermal_pressure_coefficient_at_300_K_by_a_learned_potential_in_MPa/K": null, "Reuss_bulk_modulus_at_300_K_by_a_learned_potential_in_GPa": null, "heat_capacity_at_constant_pressure_at_300_K_by_a_learned_potential_in_J/(K·mol_of_atoms)": null, "thermal_expansion_along_a_at_300_K_by_a_learned_potential_in_10⁻⁶/K": null, "thermal_expansion_along_b_at_300_K_by_a_learned_potential_in_10⁻⁶/K": null, "thermal_expansion_along_c_at_300_K_by_a_learned_potential_in_10⁻⁶/K": null}, "notes_on_the_results": {"notes": ["Thermal expansion, quasi-harmonic to first order, in the learned potential PET-MAD, which learned r²SCAN: not settled, since on a structure that the potential relaxed and DFT didn't, the crystal's phonons, averaged over its pulls and pushes, have an imaginary mode of 678i cm⁻¹ at q = (0.11, 0.05, −0.26), which has 70% of its kinetic energy on H. It may be unstable, or turn so under a slight strain, but a potential can also invent such a mode. Here q is in the reciprocal axes of the conventional cell."]}, "run_times": {"this_calculation": ["The learned potential PET-MAD, relaxation (16 atoms): 17 s on 4 vCPUs (Intel Xeon).", "The learned potential PET-MAD, relaxation, and quasi-harmonic phonons in supercells (16-atom unit cell): 2.2 min on 4 vCPUs (Intel Xeon).", "Together these used 10 vCPU-minutes."]}}